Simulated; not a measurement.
{"property": "core-level binding energies and their shifts (XPS)", "surface": "bare Au(111)", "species": "What this step leaves on the surface.", "step": "Dissociative adsorption, on bare Au(111): TiCl₄ dissociates at its bond to Cl", "equation": "TiCl₄ → TiCl₃* + Cl*", "notation": "A star marks what is bound to the surface.", "molecules": ["TiCl₄, titanium tetrachloride"], "structure_from": "r²SCAN+rVV10 in our DFT code relaxed it, after a search with a learned potential. In that functional the step's energy is -0.28 eV, where a negative one is downhill. That doesn't show that the step occurs, and the product may have lower forms.", "series": ["Core levels after a step on several surfaces: TiCl₄ dissociates at its bond to Cl, changing the surface", "Core levels after a step on bare Au(111): TiL₄ dissociates at its bond to L, changing the ligand L"], "slab": "The slab was cut from the bulk crystal, with 4 atomic layers. The lowest 2 are held at the bulk's places. Here its cell has 64 Au, Ti and 4 Cl in all, on 1.16 nm², which makes 0.86 of the added species per nm². The slab lacks the real face's herringbone reconstruction.", "definition": "A binding energy is the energy that takes one electron out of that atom's core shell, with the other electrons relaxed and the nuclei held, as in the main line of an X-ray photoelectron spectrum (XPS). It counts from the Fermi level. For a shift from a gas, the clean face's work function is added. A shift is this line less the other, so that a positive one is a higher binding energy. Its initial-state part is the change in the depth of the shell's Kohn–Sham level without a hole, and its final-state part is the rest, which is negative where the hole is better screened. Satellites, multiplets and vibrations are left out.", "method": "Plane-wave PAW DFT in VASP 6.6.1, in r²SCAN, RPBE and PBEsol, all on that one structure, with a cutoff of 450 eV, real-space projectors, Gaussian smearing of 0.15 eV, a shifted 4×4 mesh, and the Coulomb kernel cut off across the vacuum. The PAW files are Au, Ti_sv and Cl_GW. Each energy is the difference of two self-consistent total energies, with and without the hole (ΔSCF). The hole is spherical and has no spin, and the rest of the core is frozen. The runs have no spin. The electron goes to the Fermi level. Our own classical correction, for a charge and its mirror image with the calculated dipole, takes out the repulsion of the hole's periodic images. Charges are Bader's, from critic2, and count the hole's own. They're only a rough guide to a shift, since a hole makes its atom's basin swell, and the border between two atoms of one element moves easily. So a species' gain of Bader electrons overstates what the hole draws from the slab, most of all where its atom is bonded to the surface. A bond here is a distance within about 0.4 Å of the sum of two covalent radii.", "scale": "The calculation gives only differences, so each functional is made to match one measured line of each element, which no shift depends on: Ti 2p3/2 at 453.8 eV from the Fermi level in titanium (as given by the X-Ray Data Booklet); Cl 2p3/2 at 207.39 eV in HCl gas (as given by Beach, 1985); Au 4f7/2 at 84 eV from the Fermi level in gold (as given by the X-Ray Data Booklet).", "known_errors": "Our lab check was on faces of metals, clean and with atoms or small molecules. r²SCAN missed 19 measured shifts of the substrate's own top atoms by 0.07 eV on average, or 20% of their mean size (RPBE by 0.06 eV and PBEsol by 0.06 eV), and by 0.1 at most, and had the right sign in 15 of the 15 of 0.2 eV or more. It missed 34 binding energies by 0.20 eV on average, or 0.05% (RPBE by 0.26 eV and PBEsol by 0.27 eV), and by 0.7 at most. In a change of those from one species or surface to another it missed by 0.29 eV, or 23% of the changes' mean size. That met our own marks. It had no case like this one, with such a species on this sort of substrate, so these values' errors may be larger. A transition metal's own line in a compound is less sure: r²SCAN missed 6 measured shifts of Ti, Cr, Fe and Co between gases by 0.45 eV on average, or 18% (HSE06 by 0.30 eV). The scale of Ti is set in a metallic crystal, and carries over to other materials less well. On such scales r²SCAN's binding energies of gases were off from measurements by -0.1 to +0.1 eV for Sn, -1.2 to -0.3 eV for Ti, -1.1 to -0.3 eV for Cr, +0.3 to +0.4 eV for Fe and +0.2 to +0.9 eV for Co (at most 0.3%), and no other element was tested. A distance between such a line and another element's has that error too, and shifts between like compounds should be surer. On the molecules by which we chose the PAW files, r²SCAN's shifts differed on average from those of all-electron PySCF, whose whole core relaxes, by 0.09 eV for Ti (3%; 3 molecules; 0.10 eV in the final-state part alone), 0.09 eV for Cl (3%; 7 molecules; 0.03 eV in the final-state part alone) and 0.02 eV for Au (3%; 3 molecules; 0.05 eV in the final-state part alone). In tests on Al, Cu or Ru, a line moved by 0.02 eV on average and 0.07 at most with the holes twice as far apart, at the same coverage (6 holes, in PBEsol); by 0.01 eV on average and 0.02 at most with a finer k-mesh (6 holes, in PBEsol); by 0.04 eV on average and 0.14 at most with a cutoff of 600 eV and exact projectors (6 holes, in r²SCAN). At the top of a tall species the holes' distance moved one by 0.11 eV. No thicker slab of a metal was tested. No shift of a surface species from a free molecule was checked against measurements, and such a one also has the error of the face's vacuum level. The lines are for this coverage, and include the field of the species in the other cells. In three PBEsol tests outside metals, a quarter of the coverage moved a line by 0.14 to 0.37 eV, or 14 to 27% of the species' change to the vacuum level. A line also depends on its structure: bonds 0.02 Å shorter moved one molecule's Hf 4f by 0.22 eV.", "substrate": {"about": "Its own lines are of a hole in a supercell of 64 atoms of the bulk crystal, at the slab's calculated lattice. The scales' crystals have lattices of their own, so even a pure metal's line can differ a little from the one that sets its scale.", "binding_energy_eV": {"Au 4f7/2": {"r²SCAN": 83.94, "RPBE": 83.94, "PBEsol": 83.94}}, "clean_face's_work_function_eV": {"r²SCAN": 5.2, "RPBE": 4.98, "PBEsol": 5.29}, "work_function_with_the_species_in_r²SCAN_eV": 5.56}, "lines": [{"line": "Ti 2p3/2", "atom": "Ti1", "which_is": "Ti in Cl3Ti, bonded to 3 Cl, and to 3 Au of the surface", "atoms_like_it_with_itself": 1, "bond_lengths_ang": {"Cl": [2.19, 2.19, 2.2], "surface Au": [2.75, 2.89, 2.89]}, "height_over_the_clean_face's_outermost_heavy_atom_ang": 2.3, "doubt": "So cases with and without spin compare poorly.", "binding_energy_eV": {"RPBE": 455.5, "PBEsol": 455.49}, "shifts": [{"from": "free TiCl4's Ti bonded to 4 Cl", "eV": {"RPBE": -4.12, "PBEsol": -3.77}, "initial-state_part_in_r²SCAN_eV": -0.44, "final-state_part_in_r²SCAN_eV": -3.69}], "in_r²SCAN": {"bader_charge_without_and_with_the_hole_e": [1.87, 1.49], "species'_gain_of_bader_electrons_with_the_hole": 1.21, "correction_for_the_hole's_images_already_included_eV": 0.0}}, {"line": "Cl 2p3/2", "atom": "Cl2", "which_is": "Cl, bonded to 3 Au of the surface", "atoms_like_it_with_itself": 1, "bond_lengths_ang": {"surface Au": [2.62, 2.64, 2.65]}, "height_over_the_clean_face's_outermost_heavy_atom_ang": 1.9, "binding_energy_eV": {"r²SCAN": 197.39, "RPBE": 197.5, "PBEsol": 197.54}, "shifts": [{"from": "free TiCl4's Cl bonded to Ti", "eV": {"r²SCAN": -3.43, "RPBE": -3.43, "PBEsol": -3.19}, "initial-state_part_in_r²SCAN_eV": -0.39, "final-state_part_in_r²SCAN_eV": -3.04}], "in_r²SCAN": {"bader_charge_without_and_with_the_hole_e": [-0.42, 0.02], "species'_gain_of_bader_electrons_with_the_hole": 0.6, "correction_for_the_hole's_images_already_included_eV": -0.01}}, {"line": "Cl 2p3/2", "atom": "Cl3", "which_is": "Cl in Cl3Ti, bonded to Ti", "atoms_like_it_with_itself": 3, "bond_lengths_ang": {"Ti": [2.19]}, "height_over_the_clean_face's_outermost_heavy_atom_ang": 3.2, "binding_energy_eV": {"r²SCAN": 198.19, "RPBE": 198.24, "PBEsol": 198.23}, "shifts": [{"from": "free TiCl4's Cl bonded to Ti", "eV": {"r²SCAN": -2.64, "RPBE": -2.7, "PBEsol": -2.51}, "initial-state_part_in_r²SCAN_eV": -0.3, "final-state_part_in_r²SCAN_eV": -2.34}], "in_r²SCAN": {"bader_charge_without_and_with_the_hole_e": [-0.51, 0.04], "species'_gain_of_bader_electrons_with_the_hole": 0.65, "correction_for_the_hole's_images_already_included_eV": -0.04}}, {"line": "Au 4f7/2", "atom": "Au4", "which_is": "surface Au bonded to 9 Au, and to Ti of the species", "atoms_like_it_with_itself": 3, "bond_lengths_ang": {"Au": "2.86 to 2.96", "species Ti": [2.89]}, "height_over_the_clean_face's_outermost_heavy_atom_ang": 0.0, "binding_energy_eV": {"r²SCAN": 83.78, "RPBE": 83.79, "PBEsol": 83.79}, "shifts": [{"from": "the substrate's own line", "eV": {"r²SCAN": -0.16, "RPBE": -0.15, "PBEsol": -0.15}, "initial-state_part_in_r²SCAN_eV": -0.1, "final-state_part_in_r²SCAN_eV": -0.06}], "in_r²SCAN": {"bader_charge_without_and_with_the_hole_e": [-0.14, 0.17], "range_of_the_like_atoms'_initial-state_shifts_from_this_one_eV": [-0.01, 0.16], "correction_for_the_hole's_images_already_included_eV": 0.0}}, {"line": "Au 4f7/2", "atom": "Au5", "which_is": "surface Au bonded to 9 Au, and to Cl of the species", "atoms_like_it_with_itself": 3, "bond_lengths_ang": {"Au": "2.80 to 3.20", "species Cl": [2.64]}, "height_over_the_clean_face's_outermost_heavy_atom_ang": 0.0, "binding_energy_eV": {"r²SCAN": 83.52, "RPBE": 83.54, "PBEsol": 83.55}, "shifts": [{"from": "the substrate's own line", "eV": {"r²SCAN": -0.42, "RPBE": -0.4, "PBEsol": -0.39}, "initial-state_part_in_r²SCAN_eV": -0.41, "final-state_part_in_r²SCAN_eV": -0.01}], "in_r²SCAN": {"bader_charge_without_and_with_the_hole_e": [0.08, 0.41], "correction_for_the_hole's_images_already_included_eV": 0.0}}], "agreement_of_the_functionals": {"shifts_whose_sign_they_agree_on": 5, "shifts_whose_sign_they_disagree_on": 0, "their_mean_span": "0.17 eV, or 8% of the shifts' mean size"}, "clean_face's_top_atoms'_binding_energies_in_r²SCAN_eV": ["Au bonded to 9 Au, 0.0 Å deep: 83.49", "Au bonded to 12 Au, 2.4 Å deep: 83.83"], "structure": {"about": "In Å, with z along the outward normal. The atoms with lines are numbered, and the rest of the species and the slab's nearest atoms follow.", "cell_ang": [[11.597, 0.0, 0.0], [-5.799, 10.044, 0.0], [0.0, 0.0, 21.0]], "atoms": ["Ti1 0.00 0.00 0.00", "Cl2 0.15 -5.03 -0.47", "Cl3 -1.82 -0.90 0.83", "Au4 0.14 -1.65 -2.36", "Au5 1.75 -4.14 -2.36", "Cl 0.21 2.00 0.88", "Cl 1.65 -1.23 0.78", "Au -1.44 -4.13 -2.34", "Au 0.15 -6.89 -2.36", "Au -1.29 0.82 -2.28", "Au 3.05 -3.39 -4.72", "Au 4.55 -4.21 -2.32", "Au 3.09 -1.67 -2.35", "Au 1.59 0.81 -2.28", "Au 0.16 -3.38 -4.69", "Au -1.30 -0.87 -4.75", "Au 1.61 -0.87 -4.74", "Au 1.60 -5.89 -4.71", "Au -2.79 -1.67 -2.33", "Au 3.09 -6.75 -2.38", "Au 5.95 -6.72 -2.32"]}, "run_times": ["the ground state of a slab in VASP, in PBEsol and then RPBE and then r²SCAN (69 atoms): 2,191 s on 16 vCPUs (AMD EPYC).", "a core hole of a slab in VASP, in PBEsol and then RPBE and then r²SCAN, 5 runs (69 atoms): 1,810 to 3,441 s each on 16 vCPUs (AMD EPYC, Intel Xeon)."]}